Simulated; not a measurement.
{"material": "Sc₂Pt on AlN(0001)", "family": "contacts to nitride semiconductors", "design": {"semiconductor": "AlN", "face": "(0001)", "contact": "Sc2Pt"}, "name": "Sc₂Pt on AlN(0001)", "semiconductor": "AlN", "semiconductor_face": "(0001)", "contact": "Sc2Pt", "contact_structure": "relaxed from COD 2106085", "contact_space_group": "Pnma", "spin": "none, so any magnetic order is left out", "terminating_element": null, "segregated_element": null, "method": "Periodic cells of alternating semiconductor and contact, each with two interfaces and its own orientation of the contact, which takes the strain. The learned potential PET-MAD chose each cell's endings and arrangement. Our DFT code then relaxed all but the semiconductor's middle in r²SCAN (PAW, 480 eV). A barrier joins r²SCAN's Fermi level to the bulk's HSE06 band edges through the electrostatic potential in that middle, with spin–orbit coupling in the valence edge. It is the named face's, and the interface energy is the mean of that face's and the opposite one's. The interface energy is against the bulk semiconductor and the strained contact, whose strain energy is the learned potential's, at the chemical potentials given, which are in the middle of any range that is left free, and against the pure element for any added atoms. That with no reservoir has each cell at the potentials that favour it least, of those that the two crystals allow. A relaxation has settled once its forces are under 0.12 eV/Å and the next step promises under 0.03 eV, or once they are under 0.35 eV/Å and two steps have gained under 0.03 eV.", "check_against_measurements": {"summary": "This method failed its comparison with measurements on such contacts. Against published electron barriers of 13 contacts on GaN and AlN, it was 1.16 eV off (root mean square), though studies of n-type and p-type layers differ by more than that among themselves. Within one study, the difference between two contacts was 1.00 eV off, which is worse than the 0.42 eV of predicting none. AlGaN₂, BN, most compounds and interface energies are unchecked. That comparison came before the search was made to favour stoichiometric faces, and a rerun of most of its cases was still worse than predicting none. The calculated gaps of GaN and AlN are 3.15 and 5.61 eV, against a measured 3.43 (Liu et al., MRS Proceedings) and 6.02 (Physical Review B 82, 075208, 2010). So these values are this method's, and aren't known to be a real contact's.", "properties": {}}, "notes": ["with one cell, the barrier is that of the arrangement found, and another search could give a different one", "on this polar face the barrier is rough, as the potential's slope in the semiconductor's middle is followed in a straight line to the face", "every interface is clean and at 0 K; the search lets the outer 3 to 4 Å of each crystal mix, which for a reactive metal can take up most or all of the contact, as that may be only 11 Å thick", "the search is short and can miss the lowest arrangement, and the barriers have no image lowering or band bending", "the k-mesh is shifted to leave out the zone's centre, so states at a band's very edge aren't sampled; a negative barrier means that the Fermi level lies in the band, and its size is rough", "VASP supplied the band edges' small steps from the k-mesh to the true extrema, and the spin–orbit shift", "in choosing the cells, any more or less N than a stoichiometric face has was priced at whichever end of the semiconductor's range of chemical potentials favours it least", "the search could add or remove outer atoms, so the element that meets the contact needn't be the one that usually ends this face"], "electron_barrier_eV": 2.69, "hole_barrier_eV": 2.92, "hse06_band_gap_eV": 5.61, "interface_energy_J_per_m2": 1.5, "interface_energy_with_no_reservoir_J_per_m2": 1.58, "values_are": "means over the cells", "cells_without_a_result": 0, "barrier_standard_error_eV": 0.27, "barrier_standard_error_is": "from the 0.27 eV by which such a contact's cells usually scatter", "chemical_potentials_against_the_elements_eV": {"Al": -1.63, "N": -1.63, "Sc": -0.81, "Pt": -1.61}, "cells": [{"contact_face": "(100)", "contact_strains_percent": [3.6, -1.8], "area_angstrom2": 75.2, "formula": "Al81N81Pt20Sc39", "electron_barrier_eV": 2.69, "hole_barrier_eV": 2.92, "interface_energy_J_per_m2": 1.5, "rough_electron_barrier_at_the_opposite_face_eV": 1.78, "k_mesh": [4, 4, 1], "largest_force_eV_per_angstrom": 0.113, "relaxation_settled": true, "thickest_mixed_layer_angstrom": 0.0, "contact_atoms": 59, "contact_atoms_over_3.6_angstrom_from_the_semiconductors": 41, "structure_from_the_learned_potential": {"lattice_angstrom": [[9.318, 0.0, 0.0], [-4.659, 8.069, 0.0], [3.123, 2.351, 38.743]], "species": ["Sc", "Sc", "Pt", "Pt", "Pt", "Pt", "Sc", "Sc", "Sc", "Sc", "Sc", "Sc", "Sc", "N", "N", "N", "N", "N", "N", "N", "N", "N", "Al", "Al", "Al", "Al", "Al", "Al", "Al", "Al", "Al", "N", "N", "N", "N", "N", "N", "N", "N", "N", "Al", "Al", "Al", "Al", "Al", "Al", "Al", "Al", "Al", "N", "N", "N", "N", "N", "N", "N", "N", "N", "Al", "Al", "Al", "Al", "Al", "Al", "Al", "Al", "Al", "N", "N", "N", "N", "N", "N", "N", "N", "N", "Al", "Al", "Al", "Al", "Al", "Al", "Al", "Al", "Al", "N", "N", "N", "N", "N", "N", "N", "N", "N", "Al", "Al", "Al", "Al", "Al", "Al", "Al", "Al", "Al", "N", "N", "N", "N", "N", "N", "N", "N", "N", "Al", "Al", "Al", "Al", "Al", "Al", "Al", "Al", "Al", "N", "N", "N", "N", "N", "N", "N", "N", "N", "Al", "Al", "Al", "Al", "Al", "Al", "Al", "Al", "Al", "N", "N", "N", "N", "N", "N", "N", "N", "N", "Al", "Al", "Al", "Al", "Al", "Al", "Al", "Al", "Al", "N", "N", "N", "N", "N", "N", "N", "N", "N", "Al", "Al", "Al", "Al", "Al", "Al", "Al", "Al", "Al", "Pt", "Pt", "Pt", "Pt", "Sc", "Sc", "Sc", "Sc", "Sc", "Sc", "Sc", "Sc", "Pt", "Pt", "Pt", "Pt", "Sc", "Sc", "Sc", "Sc", "Sc", "Sc", "Sc", "Sc", "Pt", "Pt", "Pt", "Pt", "Sc", "Sc", "Sc", "Sc", "Sc", "Sc", "Sc", "Sc", "Pt", "Pt", "Pt", "Pt", "Sc", "Sc", "Sc", "Sc", "Sc", "Sc"], "cartesian_positions_angstrom": [[1.552, 5.388, -14.5], [-3.107, 5.382, -14.517], [6.21, 0.042, -13.665], [-0.786, 4.086, -13.608], [3.878, 4.068, -13.605], [-3.118, 8.031, -13.561], [4.073, 1.301, -12.484], [8.356, 1.248, -12.458], [1.531, 3.124, -12.388], [4.556, 6.295, -12.031], [-1.457, 6.327, -12.032], [6.23, 3.502, -11.954], [1.552, 6.449, -11.662], [6.21, 5.364, -10.505], [4.705, 2.631, -10.417], [7.718, 2.635, -10.412], [9.268, -0.006, -10.369], [-1.507, 8.058, -10.368], [3.091, 5.471, -10.323], [0.017, 5.471, -10.323], [1.553, 2.728, -10.298], [1.554, 7.969, -10.168], [-3.109, 7.243, -9.736], [4.602, 4.438, -9.722], [-1.494, 4.444, -9.721], [3.108, 1.789, -9.704], [-0.002, 1.792, -9.7], [6.211, 1.704, -9.663], [1.555, 4.496, -9.621], [3.145, 7.223, -9.526], [-0.038, 7.223, -9.526], [-3.107, 7.172, -7.849], [4.657, 4.474, -7.849], [-1.55, 4.476, -7.848], [3.108, 1.792, -7.82], [-0.002, 1.792, -7.817], [6.212, 1.783, -7.787], [1.553, 4.494, -7.772], [3.123, 7.175, -7.694], [-0.018, 7.175, -7.695], [6.211, 5.377, -7.209], [1.553, 2.687, -7.178], [4.661, 2.683, -7.18], [7.762, 2.684, -7.18], [3.084, 0.009, -7.15], [0.02, 0.01, -7.148], [3.117, 5.371, -7.144], [-0.012, 5.372, -7.144], [6.212, 0.003, -7.122], [0.011, 0.004, -5.279], [-1.552, 2.691, -5.298], [-3.106, 5.378, -5.319], [3.094, 0.004, -5.28], [1.553, 2.688, -5.298], [-0.006, 5.371, -5.276], [6.212, 0.002, -5.258], [4.658, 2.691, -5.299], [3.112, 5.371, -5.276], [3.111, 7.172, -4.666], [6.212, 1.796, -4.666], [4.664, 4.48, -4.668], [-3.106, 7.168, -4.664], [0.001, 1.797, -4.667], [-1.558, 4.48, -4.669], [-0.006, 7.172, -4.666], [3.104, 1.796, -4.668], [1.553, 4.479, -4.666], [3.106, 7.173, -2.781], [6.212, 1.793, -2.781], [4.659, 4.483, -2.781], [-3.106, 7.173, -2.781], [0.0, 1.793, -2.781], [-1.553, 4.483, -2.781], [0.0, 7.173, -2.781], [3.106, 1.793, -2.781], [1.553, 4.483, -2.781], [0.0, 0.0, -2.193], [-1.553, 2.69, -2.193], [-3.106, 5.38, -2.193], [3.106, 0.0, -2.193], [1.553, 2.69, -2.193], [0.0, 5.38, -2.193], [6.212, 0.0, -2.193], [4.659, 2.69, -2.193], [3.106, 5.38, -2.193], [0.0, 0.0, -0.294], [-1.553, 2.69, -0.294], [-3.106, 5.38, -0.294], [3.106, 0.0, -0.294], [1.553, 2.69, -0.294], [0.0, 5.38, -0.294], [6.212, 0.0, -0.294], [4.659, 2.69, -0.294], [3.106, 5.38, -0.294], [3.106, 7.173, 0.294], [6.212, 1.793, 0.294], [4.659, 4.483, 0.294], [-3.106, 7.173, 0.294], [0.0, 1.793, 0.294], [-1.553, 4.483, 0.294], [0.0, 7.173, 0.294], [3.106, 1.793, 0.294], [1.553, 4.483, 0.294], [3.106, 7.173, 2.193], [6.212, 1.793, 2.193], [4.659, 4.483, 2.193], [-3.106, 7.173, 2.193], [0.0, 1.793, 2.193], [-1.553, 4.483, 2.193], [0.0, 7.173, 2.193], [3.106, 1.793, 2.193], [1.553, 4.483, 2.193], [0.0, 0.0, 2.781], [-1.553, 2.69, 2.781], [-3.106, 5.38, 2.781], [3.106, 0.0, 2.781], [1.553, 2.69, 2.781], [0.0, 5.38, 2.781], [6.212, 0.0, 2.781], [4.659, 2.69, 2.781], [3.106, 5.38, 2.781], [-0.0, 0.011, 4.692], [-1.546, 2.687, 4.695], [-3.099, 5.383, 4.686], [3.104, 0.001, 4.685], [1.546, 2.687, 4.695], [0.0, 5.381, 4.694], [6.214, 0.001, 4.685], [4.659, 2.675, 4.694], [3.099, 5.383, 4.686], [3.108, 7.182, 5.26], [6.225, 1.787, 5.267], [4.659, 4.48, 5.222], [-3.109, 7.182, 5.259], [0.0, 1.795, 5.297], [-1.55, 4.477, 5.263], [0.0, 7.181, 5.255], [3.092, 1.788, 5.267], [1.55, 4.477, 5.263], [4.66, 4.473, 7.106], [0.0, 7.189, 7.163], [-3.113, 7.185, 7.169], [3.113, 7.185, 7.17], [1.552, 4.477, 7.185], [-1.55, 4.477, 7.185], [3.081, 1.787, 7.191], [6.238, 1.786, 7.192], [0.0, 1.802, 7.253], [4.66, 2.687, 7.66], [3.129, 5.381, 7.675], [6.19, 5.381, 7.675], [0.001, 5.402, 7.712], [-1.556, 8.057, 7.756], [1.556, 8.056, 7.758], [4.659, 8.059, 7.792], [-1.555, 2.702, 7.8], [1.555, 2.702, 7.801], [4.658, 2.676, 9.539], [3.169, 5.37, 9.559], [6.149, 5.37, 9.559], [0.001, 5.423, 9.618], [-1.56, 8.039, 9.692], [1.558, 8.038, 9.696], [4.658, 8.036, 9.738], [-1.568, 2.737, 9.817], [1.568, 2.738, 9.82], [-1.581, 4.621, 10.186], [1.582, 4.624, 10.189], [3.163, 1.764, 10.227], [4.658, 4.424, 10.205], [6.154, 1.765, 10.229], [-3.096, 7.108, 10.312], [3.095, 7.106, 10.315], [-0.001, 1.766, 10.373], [-0.004, 7.155, 10.38], [4.659, 2.138, 12.297], [-2.216, 5.78, 12.436], [2.242, 5.771, 12.444], [0.003, 0.947, 12.732], [1.966, 3.065, 12.688], [7.346, 3.069, 12.694], [6.595, 0.174, 13.359], [2.735, 0.179, 13.357], [4.673, 5.369, 13.556], [0.009, 5.468, 13.8], [4.663, 2.321, 14.787], [0.004, 2.068, 15.028], [4.662, 7.457, 15.197], [0.004, 7.71, 15.385], [2.261, 3.67, 15.323], [7.058, 3.671, 15.33], [2.352, 6.323, 15.926], [-2.337, 6.327, 15.923], [2.461, 1.525, 16.918], [6.873, 1.522, 16.919], [4.671, 4.461, 17.016], [0.009, 4.405, 17.04], [0.008, 7.608, 18.041], [4.666, 7.665, 17.852], [4.667, 2.255, 18.515], [0.009, 2.217, 18.507], [2.356, 6.256, 18.618], [-2.347, 6.255, 18.614], [2.336, 3.609, 19.226], [7.005, 3.609, 19.225], [2.289, 0.387, 20.13], [7.046, 0.39, 20.13], [4.674, 5.542, 20.226], [0.016, 5.492, 20.298], [4.67, 2.296, 21.197], [0.011, 2.355, 21.268], [0.01, 7.717, 21.637], [4.671, 7.748, 21.653], [2.347, 3.744, 21.87], [6.982, 3.743, 21.867], [2.363, 6.382, 22.465], [-2.331, 6.377, 22.471], [2.343, 1.721, 23.578], [7.006, 1.724, 23.576], [4.67, 4.384, 23.533], [0.026, 4.511, 23.638]]}, "structure_relaxed_in_r2scan": {"lattice_angstrom": [[9.318, 0.0, 0.0], [-4.659, 8.069, 0.0], [3.088, 2.319, 38.736]], "species": ["Sc", "Sc", "Pt", "Pt", "Pt", "Pt", "Sc", "Sc", "Sc", "Sc", "Sc", "Sc", "Sc", "N", "N", "N", "N", "N", "N", "N", "N", "N", "Al", "Al", "Al", "Al", "Al", "Al", "Al", "Al", "Al", "N", "N", "N", "N", "N", "N", "N", "N", "N", "Al", "Al", "Al", "Al", "Al", "Al", "Al", "Al", "Al", "N", "N", "N", "N", "N", "N", "N", "N", "N", "Al", "Al", "Al", "Al", "Al", "Al", "Al", "Al", "Al", "N", "N", "N", "N", "N", "N", "N", "N", "N", "Al", "Al", "Al", "Al", "Al", "Al", "Al", "Al", "Al", "N", "N", "N", "N", "N", "N", "N", "N", "N", "Al", "Al", "Al", "Al", "Al", "Al", "Al", "Al", "Al", "N", "N", "N", "N", "N", "N", "N", "N", "N", "Al", "Al", "Al", "Al", "Al", "Al", "Al", "Al", "Al", "N", "N", "N", "N", "N", "N", "N", "N", "N", "Al", "Al", "Al", "Al", "Al", "Al", "Al", "Al", "Al", "N", "N", "N", "N", "N", "N", "N", "N", "N", "Al", "Al", "Al", "Al", "Al", "Al", "Al", "Al", "Al", "N", "N", "N", "N", "N", "N", "N", "N", "N", "Al", "Al", "Al", "Al", "Al", "Al", "Al", "Al", "Al", "Pt", "Pt", "Pt", "Pt", "Sc", "Sc", "Sc", "Sc", "Sc", "Sc", "Sc", "Sc", "Pt", "Pt", "Pt", "Pt", "Sc", "Sc", "Sc", "Sc", "Sc", "Sc", "Sc", "Sc", "Pt", "Pt", "Pt", "Pt", "Sc", "Sc", "Sc", "Sc", "Sc", "Sc", "Sc", "Sc", "Pt", "Pt", "Pt", "Pt", "Sc", "Sc", "Sc", "Sc", "Sc", "Sc"], "cartesian_positions_angstrom": [[1.585, 5.383, -14.501], [-3.092, 5.366, -14.528], [6.238, 0.047, -13.676], [-0.775, 4.048, -13.598], [3.903, 3.982, -13.6], [-3.104, 7.996, -13.543], [4.059, 1.236, -12.475], [8.416, 1.158, -12.425], [1.541, 3.182, -12.357], [4.513, 6.198, -12.115], [-1.444, 6.274, -12.092], [6.257, 3.44, -12.021], [1.542, 6.51, -11.69], [6.213, 5.356, -10.414], [4.706, 2.631, -10.355], [7.721, 2.638, -10.348], [9.268, 0.012, -10.338], [-1.514, 8.069, -10.334], [3.103, 5.461, -10.273], [0.007, 5.465, -10.266], [1.552, 2.735, -10.251], [1.552, 7.972, -10.094], [-3.114, 7.23, -9.753], [4.625, 4.44, -9.71], [-1.513, 4.451, -9.704], [3.106, 1.796, -9.696], [0.0, 1.804, -9.684], [6.211, 1.708, -9.653], [1.555, 4.511, -9.619], [3.153, 7.214, -9.533], [-0.048, 7.217, -9.528], [-3.108, 7.176, -7.824], [4.658, 4.473, -7.807], [-1.551, 4.476, -7.804], [3.106, 1.792, -7.783], [0.001, 1.793, -7.777], [6.213, 1.786, -7.747], [1.554, 4.499, -7.74], [3.13, 7.173, -7.672], [-0.024, 7.174, -7.669], [6.211, 5.381, -7.211], [1.555, 2.692, -7.183], [4.661, 2.684, -7.182], [7.763, 2.686, -7.179], [3.081, 0.009, -7.155], [0.023, 0.008, -7.154], [3.12, 5.372, -7.151], [-0.012, 5.373, -7.15], [6.212, -0.0, -7.143], [0.012, 0.005, -5.262], [-1.553, 2.691, -5.278], [-3.106, 5.379, -5.299], [3.092, 0.005, -5.262], [1.554, 2.689, -5.279], [-0.005, 5.372, -5.259], [6.212, 0.0, -5.25], [4.658, 2.69, -5.28], [3.111, 5.372, -5.261], [3.111, 7.173, -4.68], [6.212, 1.794, -4.679], [4.664, 4.481, -4.68], [-3.106, 7.168, -4.674], [0.002, 1.798, -4.678], [-1.558, 4.481, -4.679], [-0.005, 7.173, -4.681], [3.105, 1.797, -4.678], [1.553, 4.48, -4.677], [3.106, 7.173, -2.781], [6.212, 1.793, -2.781], [4.659, 4.483, -2.781], [-3.106, 7.173, -2.781], [0.0, 1.793, -2.781], [-1.553, 4.483, -2.781], [0.0, 7.173, -2.781], [3.106, 1.793, -2.781], [1.553, 4.483, -2.781], [0.0, 0.0, -2.193], [-1.553, 2.69, -2.193], [-3.106, 5.38, -2.193], [3.106, 0.0, -2.193], [1.553, 2.69, -2.193], [0.0, 5.38, -2.193], [6.212, 0.0, -2.193], [4.659, 2.69, -2.193], [3.106, 5.38, -2.193], [0.0, 0.0, -0.294], [-1.553, 2.69, -0.294], [-3.106, 5.38, -0.294], [3.106, 0.0, -0.294], [1.553, 2.69, -0.294], [0.0, 5.38, -0.294], [6.212, 0.0, -0.294], [4.659, 2.69, -0.294], [3.106, 5.38, -0.294], [3.106, 7.173, 0.294], [6.212, 1.793, 0.294], [4.659, 4.483, 0.294], [-3.106, 7.173, 0.294], [0.0, 1.793, 0.294], [-1.553, 4.483, 0.294], [0.0, 7.173, 0.294], [3.106, 1.793, 0.294], [1.553, 4.483, 0.294], [3.106, 7.173, 2.193], [6.212, 1.793, 2.193], [4.659, 4.483, 2.193], [-3.106, 7.173, 2.193], [0.0, 1.793, 2.193], [-1.553, 4.483, 2.193], [0.0, 7.173, 2.193], [3.106, 1.793, 2.193], [1.553, 4.483, 2.193], [0.0, 0.0, 2.781], [-1.553, 2.69, 2.781], [-3.106, 5.38, 2.781], [3.106, 0.0, 2.781], [1.553, 2.69, 2.781], [0.0, 5.38, 2.781], [6.212, 0.0, 2.781], [4.659, 2.69, 2.781], [3.106, 5.38, 2.781], [-0.0, 0.012, 4.679], [-1.546, 2.689, 4.683], [-3.099, 5.384, 4.672], [3.105, 0.005, 4.674], [1.547, 2.689, 4.683], [0.001, 5.383, 4.682], [6.214, 0.004, 4.674], [4.66, 2.679, 4.679], [3.1, 5.384, 4.671], [3.108, 7.182, 5.27], [6.224, 1.792, 5.28], [4.659, 4.483, 5.236], [-3.108, 7.183, 5.267], [0.0, 1.798, 5.309], [-1.55, 4.479, 5.275], [0.001, 7.182, 5.27], [3.095, 1.793, 5.28], [1.552, 4.48, 5.277], [4.66, 4.478, 7.106], [0.0, 7.192, 7.162], [-3.111, 7.188, 7.155], [3.112, 7.186, 7.159], [1.553, 4.481, 7.179], [-1.548, 4.48, 7.177], [3.084, 1.794, 7.187], [6.237, 1.792, 7.187], [0.0, 1.805, 7.239], [4.662, 2.694, 7.694], [3.13, 5.386, 7.71], [6.193, 5.388, 7.703], [0.002, 5.403, 7.741], [-1.56, 8.062, 7.777], [1.56, 8.06, 7.782], [4.659, 8.06, 7.81], [-1.552, 2.707, 7.83], [1.553, 2.707, 7.829], [4.663, 2.688, 9.558], [3.168, 5.375, 9.573], [6.159, 5.38, 9.562], [0.003, 5.431, 9.623], [-1.564, 8.05, 9.681], [1.562, 8.045, 9.688], [4.657, 8.046, 9.711], [-1.565, 2.741, 9.812], [1.567, 2.742, 9.81], [-1.577, 4.632, 10.23], [1.58, 4.631, 10.234], [3.158, 1.767, 10.244], [4.67, 4.448, 10.242], [6.163, 1.762, 10.256], [-3.102, 7.123, 10.356], [3.103, 7.119, 10.364], [0.002, 1.757, 10.391], [-0.006, 7.175, 10.378], [4.646, 2.179, 12.294], [-2.259, 5.718, 12.477], [2.262, 5.716, 12.49], [0.0, 0.909, 12.737], [1.935, 3.021, 12.742], [7.364, 3.03, 12.75], [6.543, 0.128, 13.331], [2.799, 0.126, 13.305], [4.66, 5.174, 13.543], [-0.001, 5.409, 13.834], [4.653, 2.242, 14.801], [-0.004, 1.983, 15.06], [4.643, 7.348, 15.099], [-0.002, 7.661, 15.382], [2.234, 3.596, 15.323], [7.057, 3.602, 15.339], [2.346, 6.251, 15.891], [-2.359, 6.269, 15.88], [2.448, 1.462, 16.924], [6.86, 1.469, 16.924], [4.666, 4.355, 17.026], [-0.011, 4.303, 17.043], [-0.004, 7.514, 18.026], [4.649, 7.557, 17.79], [4.656, 2.149, 18.52], [-0.005, 2.1, 18.504], [2.348, 6.152, 18.588], [-2.368, 6.159, 18.576], [2.315, 3.51, 19.214], [6.991, 3.518, 19.225], [2.28, 0.292, 20.101], [7.046, 0.293, 20.101], [4.654, 5.482, 20.223], [0.002, 5.423, 20.301], [4.661, 2.252, 21.191], [0.001, 2.308, 21.27], [0.013, 7.654, 21.609], [4.672, 7.69, 21.639], [2.343, 3.727, 21.843], [6.97, 3.718, 21.851], [2.366, 6.35, 22.482], [-2.337, 6.343, 22.477], [2.32, 1.731, 23.579], [7.004, 1.723, 23.592], [4.674, 4.325, 23.559], [0.021, 4.486, 23.632]]}}], "notes_on_the_results": {"notes": ["the search could add or remove atoms at the chemical potentials given, as if from a reservoir, and the interface energy includes what that gained; had the two crystals been their only source, with pure elements left over, the same cells would give 1.58 J/m², or less if those elements reacted in turn"]}, "run_times": ["structure search with the learned potential PET-MAD (221 atoms): 853 s on 16 vCPUs (Intel Xeon).", "r²SCAN relaxation in our DFT code (221 atoms): 306 s on 16 vCPUs (AMD EPYC).", "r²SCAN single point in our DFT code (221 atoms): 1,220 s on 16 vCPUs (AMD EPYC)."]}